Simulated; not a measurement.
{"formula": "Bi2OSe2", "space_group": "Cmc2_1", "property": "electric field gradients and quadrupole couplings", "method": {"name": "r²SCAN+rVV10", "program": "dft", "known_error": "In our tests on 74 crystals, 83 quadrupole couplings of various elements lay typically 10% from the measured ones, and within 25% four times in five, though small ones can be far off."}, "notes": ["The gradients are for atoms at rest. Vzz is the tensor's principal value of largest size. A coupling is the size of eQVzz/h, for the isotope's tabulated quadrupole moment Q (Stone, IAEA, INDC(NDS)-0833, 2021, and for Bi arXiv:2503.19488). A site's number counts its element's sites in the structure's order. The gradients are calculated with harder PAW data than usual, which can change the gradients at elements other than Bi by about a tenth.", "Spin–orbit coupling is left out, which can move the gradients at and beside Bi. In our tests it moved some heavy elements' by next to nothing, and Bi's in Bi₂Se₃ by over half.", "The remaining notes are on the crystal's structure and ground state.", "Without spin–orbit coupling, the gap in r²SCAN+rVV10 of a compound of Pb, Bi or Po can be far wider than the real one, as it is in PbTe and Bi₂Te₃.", "With spin–orbit coupling a gap in r²SCAN+rVV10 is usually too narrow, so it needn't be nearer the real one than the gap without."], "caution": "Some of these results are doubtful; see the notes after them.", "structure": {"cell": {"a": 3.993, "b": 15.716, "c": 7.801}, "sites": [["Bi", "4a", 0, 0.0568, 0], ["Bi", "4a", 0, 0.3316, 0.1551], ["O", "4a", 0, 0.1012, 0.7345], ["Se", "4a", 0, 0.2946, 0.5158], ["Se", "4a", 0, 0.4493, 0.8673]], "relaxed_in": "r²SCAN+rVV10", "starting_structure": "a calculated one from the Alexandria database"}, "values": {"sites": {"Bi1": {"Vzz_1e21_V_per_m2": 18.0, "asymmetry": 0.87, "Vzz_axis": "at 48° to its shortest bond (to O)", "isotope": "209Bi", "quadrupole_coupling_size_MHz": 183, "highest_NQR_line_MHz": 28.6}, "Bi2": {"Vzz_1e21_V_per_m2": -21.6, "asymmetry": 0.15, "Vzz_axis": "at 86° to its shortest bond (to O)", "isotope": "209Bi", "quadrupole_coupling_size_MHz": 221, "highest_NQR_line_MHz": 36.7}, "O": {"Vzz_1e21_V_per_m2": -7.42, "asymmetry": 0.28, "isotope": "17O", "quadrupole_coupling_size_MHz": 4.59, "highest_NQR_line_MHz": 1.36}, "Se1": {"Vzz_1e21_V_per_m2": 8.58, "asymmetry": 0.31}, "Se2": {"Vzz_1e21_V_per_m2": -6.33, "asymmetry": 0.44}}}, "ground_state": {"method": "r²SCAN+rVV10", "program": "dft", "energy_above_hull_meV_per_atom": 70, "magnetic_order": "none"}, "notes_on_the_results": {"notes": ["By Löwdin's projections, Bi1's p orbital along the axis of Vzz holds 0.66 electrons, and the two across it 0.74 each on average; Bi2's p orbital along the axis of Vzz holds 0.75 electrons, and the two across it 0.63 each on average. These counts move charge from anions to cations, so they compare only between sites with like neighbours, and to about 0.03 electron. In our tests an imbalance of under 0.2 electron followed the gradient poorly.", "Where the asymmetry is near 1, Vzz's sign and axis say little.", "The remaining notes are on the crystal's structure and ground state.", "Another structure of this formula, one from the Materials Project in space group P4/nmm, lies 37 meV per atom below the crystal."]}, "run_times": {"this_property": ["r²SCAN+rVV10 single point with electric field gradients (10 atoms, 160 k-points, 800 eV cutoff): 85 s on 4 vCPUs (AMD EPYC).", "r²SCAN+rVV10 single point (10 atoms, 160 k-points): 36 s on 4 vCPUs (AMD EPYC).", "Together these used 8.1 vCPU-minutes."]}}